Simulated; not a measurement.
{"formula": "KBeSbSe3", "space_group": "P2_1/m", "property": "Bader charges", "method": {"name": "r²SCAN+rVV10, with Bader's analysis of the density", "program": "our DFT code", "known_error": "In our tests on over 100 crystals, our DFT code's and VASP's mean charges of an element differed by 0.01 e in the median, and by about 0.3 e at most, in perchlorates, where our DFT code's match a calculation with all the electrons."}, "notes": ["Sites are numbered by element in the order of the structure's list, and are given only where an element's atoms differ by 0.05 e or more.", "A Bader charge is not an oxidation state: in a salt it's usually smaller, and in an alloy it also counts how the atoms share the space.", "Our own script averages the atoms' charges, and gives any maximum of the density on a bond between two like atoms of a non-metal or metalloid to those atoms.", "The values leave out spin–orbit coupling.", "The remaining notes are on the crystal's structure and ground state.", "The gap in r²SCAN+rVV10 is typically 20 to 30% too narrow, by our tests."], "values": {"mean_charges_e": {"K": 0.81, "Be": 1.63, "Sb": 1.08, "Se": -1.17}, "charges_of_unlike_sites_e": {"Se1": -1.58, "Se2": -1.12, "Se3": -0.82}, "mean_basin_volumes_Å3": {"K": 21.2, "Be": 2.5, "Sb": 23.4, "Se": 36.4}}, "structure": {"cell": {"a": 9.192, "b": 3.942, "c": 9.462, "beta": 102.59}, "sites": [["K", "2e", 0.2127, 0.25, 0.1624], ["Be", "2e", 0.5926, 0.25, 0.0791], ["Sb", "2e", 0.1484, 0.25, 0.651], ["Se", "2e", 0.4985, 0.25, 0.839], ["Se", "2e", 0.8444, 0.25, 0.1364], ["Se", "2e", 0.8593, 0.25, 0.5823]], "relaxed_in": "r²SCAN+rVV10", "starting_structure": "a calculated one from the Alexandria database"}, "ground_state": {"method": "r²SCAN+rVV10", "program": "our DFT code", "energy_above_hull_meV_per_atom": 60, "magnetic_order": "none"}, "notes_on_the_results": {"notes": ["The basins leave out 6% of the cell, where the density is under 0.001 electrons per bohr³."]}, "run_times": {"this_property": ["Our DFT code, r²SCAN+rVV10 single point with Bader charges (12 atoms, 120 k-points): 21 s on 16 vCPUs (Intel Xeon)."]}}